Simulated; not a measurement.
{"formula": "GaSI", "space_group": "Pca2_1", "property": "relaxed structure and formation energy", "method": {"name": "r²SCAN+rVV10", "program": "dft", "known_error": "On layered crystals in our tests, it missed measured formation enthalpies by 0.08 eV per atom and volumes by 1.9% on average. Its competing phases and elements may have used any of our builds. Put on one zero, their energies agreed within 0.13 meV per atom in nine of ten, but about one magnetic run in fifty ended in another state."}, "notes": ["A learned potential took the relaxation's first steps, and DFT finished it. No distortion of lower symmetry was looked for, except any that an order of spins or orbitals brings, so the crystal may be unstable against one.", "The values with spin–orbit coupling rest on a further run, with no atom moved. All the others leave it out.", "The hull is built from a list of measured and predicted phases of these elements, in the same method. Most of those were relaxed by a learned potential and then loosely by DFT, which in a few left the potential's cell as it was.", "The gap in r²SCAN+rVV10 is typically 20 to 30% too narrow, by our tests.", "With spin–orbit coupling a gap in r²SCAN+rVV10 is usually too narrow, so it needn't be nearer the real one than the gap without."], "caution": "Some of these results are doubtful; see the notes after them.", "values": {"formation_energy_eV_per_atom": -0.71, "energy_above_hull_meV_per_atom": 0, "cohesive_energy_eV_per_atom": 3.23, "band_gap_eV": 2.63, "gap_is_direct": true, "least_direct_gap_eV": 2.63, "density_g_per_cm3": 4.18, "volume_Å3_per_atom": 30.29, "magnetic_order": "none", "formation_energy_with_spin_orbit_eV_per_atom": -0.704, "band_gap_with_spin_orbit_eV": 2.35, "least_direct_gap_with_spin_orbit_eV": 2.35, "dimensions_of_bonding": 2, "is_polar": true, "nearest_neighbours_Å": {"Ga–S": 2.3, "Ga–I": 2.48}, "neighbours": {"Ga": "3 S (1 at 2.30 and 2 at 2.32 Å) and 1 I at 2.48 Å [GaS₃I tetrahedron, angles 104 to 122°]", "S": "3 Ga (1 at 2.30 and 2 at 2.32 Å)", "I": "1 Ga at 2.48 Å"}, "shortest_distances_of_other_pairs_Å": {"Ga–Ga": 3.69}, "lowest_mixture_of_other_formulas": [{"formula": "Ga2S3", "space_group": "Cc", "share_of_atoms": 0.556, "formation_energy_eV_per_atom": -0.816, "structure_is_from": "the Materials Project"}, {"formula": "GaI3", "space_group": "P2_1/c", "share_of_atoms": 0.444, "formation_energy_eV_per_atom": -0.543, "structure_is_from": "the Materials Project"}], "energy_above_that_mixture_meV_per_atom": -15}, "measured": ["Measured on GaSI (phase not stated): density 3.74 g/cm³."], "structure": {"cell": {"a": 6.447, "b": 9.297, "c": 6.065}, "sites": [["Ga", "4a", 0.0875, 0.1106, 0], ["S", "4a", 0.0706, 0.0974, 0.3824], ["I", "4a", 0.0307, 0.6482, 0.3782]], "relaxed_in": "r²SCAN+rVV10", "before_relaxation": {"source": "a calculated one, made by putting other elements into a structure from the Materials Project or the Crystallography Open Database and relaxing it with the learned potential PET-OMat", "space_group": "Pca2_1", "cell": {"a": 6.683, "b": 10.115, "c": 6.15}, "sites": [["Ga", "4a", 0.0866, 0.1024, 0], ["S", "4a", 0.0785, 0.0872, 0.3822], ["I", "4a", 0.0213, 0.6691, 0.3925]]}}, "notes_on_the_results": {"notes": ["Through its 3 S and 1 I, Ga shares corners with 6 Ga (Ga–S–Ga 105 to 112°).", "The strongest bonds, judged by their lengths, form layers, and the shortest contact between those is I–I at 4.12 Å.", "The formation energy is relative to α-Ga, orthorhombic S₈ and solid I₂.", "Learned potentials relaxed some other structures of this formula and put them higher, and DFT didn't calculate them, so one may still be lower.", "No moments survive from a start with parallel spins.", "The band gap is direct, at Γ."]}, "run_times": {"relaxation_and_ground_state": ["r²SCAN+rVV10 single point, 2 runs (12 atoms, 24 k-points): 14 s and 21 s (spin-polarised) on 4 vCPUs.", "r²SCAN+rVV10 relaxation (12 atoms, 24 k-points, 8 steps): 40 s on 4 vCPUs (Intel Xeon).", "r²SCAN+rVV10 relaxation (12 atoms, 96 k-points, 2 steps): 10 s on 16 vCPUs (AMD EPYC).", "r²SCAN+rVV10 single point with band energies (12 atoms, 24 k-points, bands at 66 k-points): 10 s on 16 vCPUs (AMD EPYC).", "r²SCAN+rVV10 single point with band energies (12 atoms, 24 k-points, bands at 4 k-points): 13 s on 4 vCPUs (Intel Xeon).", "r²SCAN+rVV10+SOC single point with band energies, 2 runs (12 atoms, 24 k-points): 15 s (bands at 14 k-points) and 20 s (with a search for the band edges over many further k-points) on 16 vCPUs.", "Together these used 21 vCPU-minutes."]}}